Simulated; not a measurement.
{"formula": "Ca5Au2Ga", "space_group": "I4/mcm", "property": "plasma frequency and Fermi velocity", "method": {"name": "r²SCAN", "program": "The DFT code and BoltzTraP2 26.3.1", "known_error": "In our tests on 28 metals, its plasma frequencies missed the measured ones by 13% in the median and were mostly too high, most of all in the magnets Fe and FeSn, at 1.7 and 2.6 times the measured."}, "notes": ["BoltzTraP2 interpolated the bands from 301 irreducible k-points. The sums over the Fermi surface are at 300 K, without spin–orbit coupling. The plasma frequency is Drude's, unscreened. All electrons are taken to have one mean free path λ, which isn't calculated. Correlations that make electrons heavier are left out."], "values": {"plasma_frequency_eV": 2.47, "rms_fermi_velocity_1e5_m_per_s": 3.37, "resistivity_times_mean_free_path_1e-16_ohm_m2": 29.0, "lowest_plasma_frequency_eV": 2.39, "highest_plasma_frequency_eV": 2.51, "resistivity_times_mean_free_path_along_best_axis_1e-16_ohm_m2": 27.8, "resistivity_times_mean_free_path_along_worst_axis_1e-16_ohm_m2": 31.6}, "structure": {"cell": {"a": 7.898, "c": 14.493}, "sites": [["Ca", "4c", 0, 0, 0], ["Ca", "16l", 0.1708, 0.6708, 0.1433], ["Au", "8h", 0.3723, 0.8723, 0], ["Ga", "4a", 0, 0, 0.25]], "relaxed_in": "r²SCAN", "starting_structure": "a calculated one from the Alexandria database"}, "ground_state": {"method": "r²SCAN", "program": "dft", "energy_above_hull_meV_per_atom": 0, "magnetic_order": "none"}, "notes_on_the_results": {"notes": ["The plasma frequency is 2.51 eV in the ab plane and 2.39 along c, with a root mean square of 2.47. On their own k-mesh, these sums have 0.58 states per eV and atom at the Fermi level.", "The resistivity times λ is 27.8 × 10⁻¹⁶ Ω m² in the ab plane and 31.6 along c, with a harmonic mean of 29.0."]}, "run_times": {"this_property": ["r²SCAN single point with band energies, 7 runs (16 atoms, 5×5×5 k-mesh): from 11 s (bands at 27 k-points) to 59 s (bands at 320 k-points) on 16 vCPUs (AMD EPYC), summing to 3.6 min.", "BoltzTraP2, band interpolation and Boltzmann transport, 4 runs (16 atoms): from 3 s (10 bands, 27 irreducible k-points) to 4 s (11 bands, 301 irreducible k-points) on 4 vCPUs (Intel Xeon), summing to 13 s.", "Together these used 59 vCPU-minutes."]}}